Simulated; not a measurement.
{"formula": "Ca2IrAl3", "space_group": "R-3m", "property": "Bader charges", "method": {"name": "r²SCAN, with Bader's analysis of the density", "program": "our DFT code", "known_error": "In our tests on over 100 crystals, our DFT code's and VASP's mean charges of an element differed by 0.01 e in the median, and by about 0.3 e at most, in perchlorates, where our DFT code's match a calculation with all the electrons."}, "notes": ["A Bader charge is not an oxidation state: in a salt it's usually smaller, and in an alloy it also counts how the atoms share the space.", "Our own script averages the atoms' charges, and gives any maximum of the density on a bond between two like atoms of a non-metal or metalloid to those atoms.", "Electrons between the atoms, as in an electride, count as an atom's unless the density has a maximum there.", "The values leave out spin–orbit coupling."], "caution": "The crystal's structure or ground state is in some doubt; see the notes after the results.", "values": {"mean_charges_e": {"Ca": 1.3, "Ir": -3.12, "Al": 0.18}, "mean_basin_volumes_Å3": {"Ca": 13.4, "Ir": 35.3, "Al": 18.0}}, "structure": {"cell": {"a": 5.502, "c": 13.283}, "sites": [["Ca", "6c", 0, 0, 0.3722], ["Ir", "3a", 0, 0, 0], ["Al", "9d", 0.5, 0, 0.5]], "relaxed_in": "r²SCAN", "starting_structure": "a calculated one from the Alexandria database"}, "ground_state": {"method": "r²SCAN", "program": "our DFT code", "energy_above_hull_meV_per_atom": 94, "magnetic_order": "none"}, "notes_on_the_results": {"notes": ["The remaining notes are on the crystal's structure and ground state.", "The crystal lies 94 meV per atom above another structure of this formula, one from OQMD in space group P6_3/mmc."]}, "run_times": {"this_property": ["Our DFT code, r²SCAN single point with Bader charges (6 atoms, 9×9×9 k-mesh): 26 s on 4 vCPUs (Intel Xeon)."]}}